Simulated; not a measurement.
{"formula": "SrInIrO6", "space_group": "P-31c", "property": "magnetic ordering temperature, exchange couplings and magnons", "method": {"name": "r²SCAN linear response, with a classical Monte Carlo", "program": "The DFT code and UppASD 6.0.2"}, "notes": ["These values belong to the calculated collinear order, which may well not be the real one, and another order would have others.", "The spins are turned slightly, with all the electrons free to relax, and the energy is mapped on E = −Σ J e·e over pairs of unit vectors, so a positive J favours parallel spins.", "The model leaves out anisotropy, which can hold a collinear order against a small gain.", "The Curie–Weiss temperature is much rougher than an ordering temperature, and can have the wrong sign where couplings compete.", "A coupling's neighbours are the number of such pairs that an atom of its first site has, on average.", "The values leave out spin–orbit coupling.", "The remaining notes are on the crystal's structure and ground state.", "Without a U, r²SCAN can turn an insulating oxide or halide with moments into a metal.", "The magnetic orders were compared without spin–orbit coupling, which is strong on Ir, and can change which is lowest.", "r²SCAN can give a metal moments that are too large, or that the real one lacks, and can choose the wrong order."], "caution": "Some of these results are doubtful; see the notes after them.", "structure": {"cell": {"a": 5.431, "c": 10.345}, "sites": [["Sr", "2b", 0, 0, 0], ["In", "2c", "1/3", "2/3", 0.25], ["Ir", "2d", "2/3", "1/3", 0.25], ["O", "12i", 0.0357, 0.3909, 0.6454]], "relaxed_in": "r²SCAN", "starting_structure": "a calculated one from the Alexandria database"}, "values": {"curie_temperature_K": null, "mean_field_temperature_K": null, "curie_weiss_temperature_K": 99, "model_keeps_the_order": false, "magnon_bandwidth_meV": null, "mean_spins_with_what_they_induce_μB": {"Ir": 2.0}, "chief_couplings": [{"pair": "Ir–Ir", "distance_Å": 5.43, "neighbours": 6, "J_meV": 5.72}, {"pair": "Ir–Ir", "distance_Å": 6.05, "neighbours": 6, "J_meV": 2.09}, {"pair": "Ir–Ir", "distance_Å": 8.13, "neighbours": 6, "J_meV": -0.4}, {"pair": "Ir–Ir", "distance_Å": 9.41, "neighbours": 6, "J_meV": -1.19}, {"pair": "Ir–Ir", "distance_Å": 9.78, "neighbours": 6, "J_meV": -0.5}, {"pair": "Ir–Ir", "distance_Å": 9.78, "neighbours": 6, "J_meV": 0.1}, {"pair": "Ir–Ir", "distance_Å": 10.86, "neighbours": 6, "J_meV": -2.07}]}, "ground_state": {"method": "r²SCAN", "program": "dft", "energy_above_hull_meV_per_atom": 111, "magnetic_order": "ferromagnetic"}, "notes_on_the_results": {"notes": ["An oxide or a halide without a gap is often a false metal, whose couplings can be far from the real crystal's.", "In this calculation it is a metal. The moment on O (0.14 μB) counts as induced, and not as a spin. Induced moments are by Hirshfeld's partitioning.", "All of one atom's couplings add up to: Ir +25.5 meV. The model fades them out between 12 and 24 Å, and each sum is of the faded ones, though the chief couplings are given whole.", "Cooled in UppASD, the model ends in a spiral with a period of about 26 Å, 2.3 meV per spin below this order. That gain is 15.1% of the cooled state's energy. In that state the Ir–Ir pairs at 5.43 Å that are parallel in this order have a mean cosine of +0.61, and the Ir–Ir pairs at 10.86 Å that are parallel in this order have a mean cosine of −0.12.", "In a classical Monte Carlo (UppASD) the cooled state orders at 51 K, against 116 K in mean field. Since that state isn't the collinear order that was calculated, neither of its temperatures is given as a value. Couplings from small turns may not hold so far from the calculated order, so they suggest only that turning some spins would lower it.", "The response is on a k-mesh of 405 points, with a smearing of 0.1 eV.", "A metal's distant couplings converge slowly. In our test on 142 metals of up to 16 atoms, by the force theorem, a k-mesh 1.5 times as fine, with the couplings faded out by 36 Å, changed the mean-field temperature by a median 1%. It changed those stiffnesses and magnon speeds that we would give as values by a median 3%, and one in ten by over 14%, and it reversed the order's stability against small turns in 9 of the metals."]}, "run_times": {"this_property": ["r²SCAN single point (18 atoms, 60 k-points, spin-polarised, light settings): 9 s on 16 vCPUs (AMD EPYC).", "r²SCAN single point with exchange couplings (18 atoms, 405 k-points, spin-polarised): 7.1 min on 16 vCPUs (Intel Xeon).", "UppASD, classical Heisenberg Monte Carlo temperature scan with the model's ground state (2 spins and 442 couplings per cell, supercells of some thousands of spins): 4.3 min on 2 vCPUs (AMD EPYC).", "Together these used 2.1 vCPU-hours."]}}